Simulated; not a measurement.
{"title": "Ligand exchange on a hydrogen-ended face, on Si(111), with one H on each top Si atom: BCl₃ binds at Si–H and loses Cl as HCl", "sort": "ligand exchange on a hydrogen-ended face", "process": "Steps of this sort occur in a precursor's half-cycle of atomic layer deposition. These molecules and this surface are one of many combinations that were calculated for comparison, and need not be a working process.", "equation": "Si–H* + BCl₃ → Si–BCl₂* + HCl", "notation": "A star marks what is bound to the surface.", "surface": "Si(111), with one H on each top Si atom", "molecules": ["BCl₃, boron trichloride", "HCl, hydrogen chloride"], "series": [{"series": "on several surfaces: BCl₃ binds at X–H and loses Cl as HCl", "what_changes": "the surface", "here": "Si(111), with one H on each top Si atom"}, {"series": "on Si(111), with one H on each top Si atom: MCl₃ binds at Si–H and loses Cl as HCl", "what_changes": "the central atom M", "here": "B"}], "method": {"slab": "The slab was cut from the bulk crystal, with 3 bilayers and an H-capped back. The lowest bilayer and its H are held. The cell has r²SCAN+rVV10's own lattice constants. For this record DFT relaxed all but the 27 held atoms of the slab's 72 (Si₅₄H₁₈), in a periodic cell of 11.53 by 11.53 Å at 120° (1.15 nm²) that is 27.5 Å high. Any DFT that went into making the slab beforehand, as for its lattice constants, was done in our DFT code, another plane-wave PAW code.", "dft": "Plane-wave PAW DFT in VASP 6.6.1, with a cutoff of 500 eV, a 2×2 mesh of k-points shifted from Γ by 0.5 and 0.5 of a step, Gaussian smearing of 0.01 eV and a dipole correction. Each gas is one molecule in a box, at the same cutoff. The PAW datasets are VASP's B_GW, Cl_h, H_GW and Si, whose projectors are applied in real space on slabs. Structures were converged on r²SCAN+rVV10's own forces, to 0.03 eV/Å unless a doubt says otherwise, by our optimiser, in which a learned potential only chooses the next point. Each energy is then a single point from a fresh start, with its total moment held at a whole number. Where a closed shell on a slab had orbitals that polarise easily, or a narrow gap, a start with opposed moments was tried too, and a triplet if that won, if the gap was narrow or, in r²SCAN+rVV10, if one atom had filled and empty levels close together. A molecule with a small gap was tried at other total moments. Other methods began from r²SCAN+rVV10's moments, and on a slab kept an open shell's total. The lowest state is given, and that search can miss a lower one. The values in HSE06-D3(BJ), rev-vdW-DF2 and RPBE are such single points on r²SCAN+rVV10's structures, and not those methods' own minima or saddles. RPBE has no dispersion term, so can put a state that dispersion binds, as it does a large adsorbed molecule, far too high. Short launches in RPBE start each run, seed its spins, and print the charges of r²SCAN+rVV10's orbitals, which they then hold still. Their energies and forces, of which VASP can warn, aren't used.", "search": "Paths were searched with the potential PET-MAD (PET-MAD-S 1.6, learned from r²SCAN without spin), with D3(BJ) added. From 2 choices of reacting atoms it relaxed 194 poses with the bonds half made, tried to climb from 6 of them to saddles, and drove the bonds from 20 other starts, and found 26 paths, repeats included. A second learned potential made 122 further searches for saddles and relaxed 200 poses of the adsorbed gas. 4 of the lowest paths were then tried in DFT. The record gives one that runs downhill from the gas if there is one, and otherwise the lowest, preferring those without side reactions. Each saddle has a negative curvature in DFT, and was followed down on both sides. A lower path, or another reaction altogether, may exist. Any barrier between the gas and the path's start wasn't searched for in DFT.", "clusters": "A value “on a cluster” is the slab's in HSE06-D3(BJ), plus the named method's less HSE06-D3(BJ)'s on H10BCl3Si4, which is cut from each structure around the reacting atoms, with H on its 9 cut bonds. A gas is its own cluster. Those runs are PySCF's, all-electron and scalar-relativistic (X2C), with density fitting and no counterpoise correction. The functionals are in x2c-TZVPPall with added diffuse functions, and the VV10 and rVV10 terms are evaluated on densities that were converged without them. CCSD(T) is on restricted Hartree–Fock orbitals in x2c-TZVPPall, with a frozen core, and without the empty natural orbitals that MP2 and HSE06 hardly fill. MP2 adds those orbitals and the step to x2c-QZVPPall with diffuse functions, without extrapolating. Whatever the cluster leaves out, such as most of a molecule's binding by dispersion, stays the hybrid's. As a test of the cut, the change from r²SCAN+rVV10 to HSE06-D3(BJ) in the barrier differs by 0.04 eV between cluster and slab, or 3% of that value. In six other cases, ωB97M-V's values on a cluster lay a mean 0.07 eV (6%) from its values on the whole slab in our DFT code, mostly binding more, and 0.19 eV (25%) for one adsorption.", "zero_point_terms": "They are harmonic, from the vibrations of 9 atoms at and around the reacting bonds, with all the others held. Each is for r²SCAN+rVV10's own states, and needn't suit a method whose value is between others. DFT's are from central differences of 0.03 Å, which soften the turning of an X–H, so that a free H₂'s or HF's reads up to about 200i cm⁻¹. "}, "known_errors": ["This sort of step hasn't been checked against measurements. Where 17 of our saddles' energies from the gas were set against experiments, mostly for small molecules on silicon and metals, r²SCAN+rVV10 was off by 0.38 eV on average (70% of their mean size), and too low in 16. On the same structures the error was 0.30 eV (55%) in rev-vdW-DF2, 0.28 eV (51%) in RPBE. These checks, and any counts of repeated searches, are from calculations in our DFT code, another code. On our DFT code's structures for 81 cases, VASP's barriers and energies differed from that code's by a mean 0.016 eV in r²SCAN+rVV10 (1.4% of their mean size), by 0.009 eV or less in HSE06-D3(BJ) and RPBE (under 1%), and by 0.031 eV in rev-vdW-DF2 (3%). In the 38 quickest of 64 cases that were repeated whole, r²SCAN+rVV10's values differed by a median 0.013 eV (1%). But three of those searches ended with another path or site, and had values up to fourfold, or 1.5 eV, apart.", "In 97 random steps of this kind, searched with one potential, a second search with twice the tries found a path more than 0.1 eV lower, or one with no barrier, in 16, where barriers averaged 0.9 eV. Three slower ones hadn't ended, and neither search can find a mechanism that wasn't among its routes.", "In our DFT code, a finer k-mesh moved barriers and reaction energies by under 0.01 eV on average (under 1%), and by 0.17 eV at most.", "Energies are electronic ones, extrapolated to no smearing, with no zero-point, thermal or entropy terms and no spin–orbit coupling. They hold for this slab and coverage, and the slab's size wasn't varied for this case."], "reacting_bonds": {"site_and_mechanism": "at a SiH bonded to three Si, with that group's own hydrogen", "bonds_to_form": ["H67–Cl75", "B73–Si49"], "bonds_to_break": ["Si49–H67"], "bonds_free_to_break_or_stay": ["B73–Cl75"]}, "outcome": "One saddle was found on the path.", "values": [{"quantity": "barrier", "definition": "The energy of the saddle less that of the path's start.", "eV": {"r²SCAN+rVV10": 1.57, "CCSD(T) on a cluster": 1.85, "HSE06-D3(BJ)": 1.57, "rev-vdW-DF2": 1.46, "RPBE": 2.06, "ωB97M-V on a cluster": 1.87}, "agreement": "The slab's 3 methods with dispersion span 0.11 eV, or 7% of r²SCAN+rVV10's value.", "zero_point_term_to_add_eV": {"r²SCAN+rVV10": -0.07}}, {"quantity": "saddle's energy from the gas", "definition": "The energy of the saddle less that of the reactants apart. It's negative where the saddle lies below the gas's level.", "eV": {"r²SCAN+rVV10": 1.33, "CCSD(T) on a cluster": 1.54, "HSE06-D3(BJ)": 1.23, "rev-vdW-DF2": 1.19, "RPBE": 2.17, "ωB97M-V on a cluster": 1.56}, "agreement": "The slab's 3 methods with dispersion agree on the sign, and span 0.14 eV, or 11% of r²SCAN+rVV10's value. RPBE, without dispersion, has the same sign as r²SCAN+rVV10.", "zero_point_term_to_add_eV": {"r²SCAN+rVV10": -0.06}}, {"quantity": "reverse barrier", "definition": "The energy of the saddle less that of the path's end.", "eV": {"r²SCAN+rVV10": 0.85, "CCSD(T) on a cluster": 1.18, "HSE06-D3(BJ)": 0.94, "rev-vdW-DF2": 0.8, "RPBE": 1.16, "ωB97M-V on a cluster": 1.16}, "agreement": "The slab's 3 methods with dispersion span 0.14 eV, or 16% of r²SCAN+rVV10's value.", "zero_point_term_to_add_eV": {"r²SCAN+rVV10": -0.03}}, {"quantity": "largest rise", "definition": "Each method's own largest rise from one state to a later one, between the reactants and the products, among the states that it calculated. In r²SCAN+rVV10 it's from the path's start to the saddle.", "eV": {"r²SCAN+rVV10": 1.57, "CCSD(T) on a cluster": 1.85, "HSE06-D3(BJ)": 1.57, "rev-vdW-DF2": 1.46, "RPBE": 2.17, "ωB97M-V on a cluster": 1.87}, "agreement": "The slab's 3 methods with dispersion span 0.11 eV, or 7% of r²SCAN+rVV10's value.", "zero_point_term_to_add_eV": {"r²SCAN+rVV10": -0.07}}, {"quantity": "adsorption energy", "definition": "The energy of the path's start less that of the reactants apart. It's negative where the gas binds, before it reacts. Only places near the reacting sites were searched.", "eV": {"r²SCAN+rVV10": -0.24, "CCSD(T) on a cluster": -0.31, "HSE06-D3(BJ)": -0.34, "rev-vdW-DF2": -0.27, "RPBE": 0.11, "ωB97M-V on a cluster": -0.31}, "agreement": "The slab's 3 methods with dispersion agree on the sign, and span 0.10 eV, or 42% of r²SCAN+rVV10's value. RPBE, without dispersion, has the opposite sign to r²SCAN+rVV10.", "zero_point_term_to_add_eV": {"r²SCAN+rVV10": 0.01}}, {"quantity": "reaction energy", "definition": "The energy of the products apart less that of the reactants apart. It's negative where the step releases energy. The surface after was relaxed from this path's end, and may not be in its lowest form.", "eV": {"r²SCAN+rVV10": 0.62, "CCSD(T) on a cluster": 0.52, "HSE06-D3(BJ)": 0.47, "rev-vdW-DF2": 0.55, "RPBE": 0.94, "ωB97M-V on a cluster": 0.57}, "agreement": "The slab's 3 methods with dispersion agree on the sign, and span 0.15 eV, or 24% of r²SCAN+rVV10's value. RPBE, without dispersion, has the same sign as r²SCAN+rVV10.", "zero_point_term_to_add_eV": {"r²SCAN+rVV10": -0.05}}, {"quantity": "reaction energy before anything leaves", "definition": "The energy of the path's end less that of the reactants apart.", "eV": {"r²SCAN+rVV10": 0.48, "CCSD(T) on a cluster": 0.35, "HSE06-D3(BJ)": 0.29, "rev-vdW-DF2": 0.39, "RPBE": 1.01, "ωB97M-V on a cluster": 0.4}, "agreement": "The slab's 3 methods with dispersion agree on the sign, and span 0.19 eV, or 40% of r²SCAN+rVV10's value. RPBE, without dispersion, has the same sign as r²SCAN+rVV10.", "zero_point_term_to_add_eV": {"r²SCAN+rVV10": -0.03}}, {"quantity": "desorption energy of what leaves", "definition": "The energy of the products apart less that of the path's end. It includes the surface's relaxation afterwards, and no barrier to it was searched for.", "eV": {"r²SCAN+rVV10": 0.14, "CCSD(T) on a cluster": 0.17, "HSE06-D3(BJ)": 0.18, "rev-vdW-DF2": 0.15, "RPBE": -0.07, "ωB97M-V on a cluster": 0.17}, "agreement": "The slab's 3 methods with dispersion agree on the sign, and span 0.04 eV, or 29% of r²SCAN+rVV10's value. RPBE, without dispersion, has the opposite sign to r²SCAN+rVV10.", "zero_point_term_to_add_eV": {"r²SCAN+rVV10": -0.02}}], "rate_constants": {"about": "log₁₀ of rates in s⁻¹ over one saddle at one site, by harmonic transition-state theory. Each takes its method's energies, and r²SCAN+rVV10's quantum vibrations of the atoms that the zero-point terms cover, with those under 50 cm⁻¹ raised to that. The spread is that of the methods with dispersion. It isn't the whole error, since tunnelling, other paths, anharmonic motion and the other atoms' entropy are left out. None is given where a barrier is too low for the theory, or from a molecule that the method binds by under 3kT. They haven't been checked against measurements, and aren't rates of growth or etching.", "tables": [{"of": "From the gas over the saddle. It's for a free site and an ideal gas at 1 Torr, and holds while adsorbed molecules mostly desorb again. None is given where they would mostly fill the site.", "rates": [{"celsius": 100, "log10_per_second": {"r²SCAN+rVV10": -16.2, "CCSD(T) on a cluster": -19.1, "HSE06-D3(BJ)": -14.9, "rev-vdW-DF2": -14.4, "RPBE": -27.6, "ωB97M-V on a cluster": -19.3}, "spread_in_decades": 4.9}, {"celsius": 200, "log10_per_second": {"r²SCAN+rVV10": -12.4, "CCSD(T) on a cluster": -14.6, "HSE06-D3(BJ)": -11.4, "rev-vdW-DF2": -10.9, "RPBE": -21.3, "ωB97M-V on a cluster": -14.8}, "spread_in_decades": 3.9}, {"celsius": 300, "log10_per_second": {"r²SCAN+rVV10": -9.9, "CCSD(T) on a cluster": -11.7, "HSE06-D3(BJ)": -9.0, "rev-vdW-DF2": -8.6, "RPBE": -17.2, "ωB97M-V on a cluster": -11.8}, "spread_in_decades": 3.2}, {"celsius": 400, "log10_per_second": {"r²SCAN+rVV10": -8.0, "CCSD(T) on a cluster": -9.6, "HSE06-D3(BJ)": -7.3, "rev-vdW-DF2": -7.0, "RPBE": -14.3, "ωB97M-V on a cluster": -9.7}, "spread_in_decades": 2.7}]}, {"of": "From the path's start over the saddle. The molecule can desorb instead, so this doesn't rank gases by how readily they react.", "rates": [{"celsius": 100, "log10_per_second": {"r²SCAN+rVV10": -8.2, "CCSD(T) on a cluster": -11.9, "HSE06-D3(BJ)": -8.2, "rev-vdW-DF2": -6.8, "RPBE": null, "ωB97M-V on a cluster": -12.3}, "spread_in_decades": 5.5}, {"celsius": 200, "log10_per_second": {"r²SCAN+rVV10": -3.9, "CCSD(T) on a cluster": -6.8, "HSE06-D3(BJ)": -3.9, "rev-vdW-DF2": -2.8, "RPBE": null, "ωB97M-V on a cluster": -7.1}, "spread_in_decades": 4.3}, {"celsius": 300, "log10_per_second": {"r²SCAN+rVV10": -1.0, "CCSD(T) on a cluster": -3.5, "HSE06-D3(BJ)": -1.1, "rev-vdW-DF2": -0.1, "RPBE": null, "ωB97M-V on a cluster": -3.7}, "spread_in_decades": 3.6}, {"celsius": 400, "log10_per_second": {"r²SCAN+rVV10": 0.9, "CCSD(T) on a cluster": -1.1, "HSE06-D3(BJ)": 0.9, "rev-vdW-DF2": 1.7, "RPBE": null, "ωB97M-V on a cluster": -1.3}, "spread_in_decades": 3.0}]}, {"of": "Backwards from the path's end over the saddle. The molecule can desorb instead, so this doesn't rank gases by how readily they react.", "rates": [{"celsius": 100, "log10_per_second": {"r²SCAN+rVV10": 0.0, "CCSD(T) on a cluster": -4.5, "HSE06-D3(BJ)": -1.2, "rev-vdW-DF2": 0.8, "RPBE": null, "ωB97M-V on a cluster": -4.1}, "spread_in_decades": 5.3}, {"celsius": 200, "log10_per_second": {"r²SCAN+rVV10": null, "CCSD(T) on a cluster": -1.3, "HSE06-D3(BJ)": 1.3, "rev-vdW-DF2": 2.8, "RPBE": null, "ωB97M-V on a cluster": -1.0}}, {"celsius": 300, "log10_per_second": {"r²SCAN+rVV10": null, "CCSD(T) on a cluster": null, "HSE06-D3(BJ)": 2.9, "rev-vdW-DF2": null, "RPBE": null, "ωB97M-V on a cluster": 1.0}}]}]}, "notes": ["A separate search over sites and conformers found no product of this equation alone that lies more than 0.05 eV below this path's.", "HSE06-D3(BJ)'s exact exchange is on VASP's coarser grid (PRECFOCK = Fast). "], "states": {"about": "All of these are r²SCAN+rVV10's, unless a key names another method. An atom's number is its place in the cell, and a bonded neighbour is any atom within about 1.3 times the sum of the covalent radii, which at a saddle can be a mere contact. Energies count from the surface before the step, with any arriving gas far away. An imaginary wavenumber is from DFT's curvature along a direction that the optimiser's model gave, so its size is roughly a lower limit. Stiff vibrations are the harmonic ones above 1300 cm⁻¹, of the atoms around the reacting bonds alone. A slab's gap and edges are those of the whole thin slab at its k-points, surface states and underside included, so they aren't the material's own. Those points omit Γ, so they can overstate even the slab's gap, and serve only to compare states. Where a molecule has no bound empty level, its LUMO is a state of its box. The dipole is the whole cell's, and is positive where its positive end is on top. Bader's charges are left out where their basins were doubtful, and on a slab with covalent bonds between like atoms, where their signs can mislead. Hirshfeld's are on another scale, and are usually several times smaller. ", "in_order": [{"state": "the surface before the step", "is": "a minimum", "lengths_Å": {"Si49–H67": 1.5}, "stiff_vibrations_per_cm": [2142], "bonded_neighbours_Å": {"Si49": "H67 1.50, Si40 2.35, Si39 2.35, Si37 2.35", "H67": "Si49 1.50"}, "hirshfeld_charges_e": {"Si49": 0.06, "H67": -0.07}, "gap_eV": {"r²SCAN+rVV10": 1.43, "HSE06-D3(BJ)": 1.85}, "band_edges_from_the_vacuum_eV": {"r²SCAN+rVV10": {"highest_filled": -5.05, "lowest_empty": -3.62}, "HSE06-D3(BJ)": {"highest_filled": -5.27, "lowest_empty": -3.42}}, "dipole_e_Å": 0.0}, {"state": "the arriving gas", "is": "a molecule of BCl₃", "lengths_Å": {"B73–Cl75": 1.74}, "bonded_neighbours_Å": {"B73": "Cl74 1.74, Cl75 1.74, Cl76 1.74", "Cl75": "B73 1.74"}, "hirshfeld_charges_e": {"B73": 0.16, "Cl75": -0.05}, "homo_lumo_gap_eV": {"r²SCAN+rVV10": 5.67, "HSE06-D3(BJ)": 6.54}}, {"state": "the path's start", "is": "a minimum", "energy_eV": -0.24, "lengths_Å": {"H67–Cl75": 3.06, "B73–Si49": 4.0, "Si49–H67": 1.49, "B73–Cl75": 1.74}, "stiff_vibrations_per_cm": [2174], "bonded_neighbours_Å": {"Si49": "H67 1.49, Si39 2.34, Si40 2.34, Si37 2.34", "H67": "Si49 1.49", "B73": "Cl74 1.74, Cl75 1.74, Cl76 1.74", "Cl75": "B73 1.74"}, "hirshfeld_charges_e": {"Si49": 0.06, "H67": -0.09, "B73": 0.16, "Cl75": -0.03}, "gap_eV": {"r²SCAN+rVV10": 1.43, "HSE06-D3(BJ)": 1.85}, "dipole_e_Å": -0.02}, {"state": "the saddle", "is": "a saddle", "energy_eV": 1.33, "lengths_Å": {"H67–Cl75": 1.6, "B73–Si49": 2.19, "Si49–H67": 1.88, "B73–Cl75": 2.32}, "angles_deg": {"Si49–H67–Cl75": 176, "B73–Cl75–H67": 37, "H67–Si49–B73": 40, "Cl75–B73–Si49": 100}, "imaginary_wavenumber_per_cm": 698, "stiff_vibrations_per_cm": [1513], "bonded_neighbours_Å": {"Si49": "H67 1.88, B73 2.19, Si40 2.35, Si37 2.35, Si39 2.37", "H67": "B73 1.41, Cl75 1.60, Si49 1.88", "B73": "H67 1.41, Cl76 1.76, Cl74 1.76, Cl75 2.32, Si49 2.19", "Cl75": "H67 1.60, B73 2.32"}, "hirshfeld_charges_e": {"Si49": 0.05, "H67": 0.01, "B73": 0.07, "Cl75": -0.08}, "gap_eV": {"r²SCAN+rVV10": 1.44, "HSE06-D3(BJ)": 1.86}, "dipole_e_Å": -0.3}, {"state": "the path's end", "is": "a minimum", "energy_eV": 0.48, "lengths_Å": {"H67–Cl75": 1.28, "B73–Si49": 2.02, "Si49–H67": 4.88, "B73–Cl75": 4.78}, "stiff_vibrations_per_cm": [2855], "bonded_neighbours_Å": {"Si49": "B73 2.02, Si37 2.35, Si39 2.36, Si40 2.36", "H67": "Cl75 1.28", "B73": "Cl76 1.75, Cl74 1.75, Si49 2.02", "Cl75": "H67 1.28"}, "hirshfeld_charges_e": {"Si49": 0.01, "H67": 0.08, "B73": 0.08, "Cl75": -0.09}, "gap_eV": {"r²SCAN+rVV10": 1.44, "HSE06-D3(BJ)": 1.86}, "dipole_e_Å": -0.22}, {"state": "the surface after the step", "is": "a minimum", "lengths_Å": {"B73–Si49": 2.02}, "bonded_neighbours_Å": {"Si49": "B73 2.02, Si37 2.35, Si39 2.36, Si40 2.36", "B73": "Cl76 1.75, Cl74 1.75, Si49 2.02"}, "hirshfeld_charges_e": {"Si49": 0.01, "B73": 0.08}, "gap_eV": {"r²SCAN+rVV10": 1.44, "HSE06-D3(BJ)": 1.86}, "band_edges_from_the_vacuum_eV": {"r²SCAN+rVV10": {"highest_filled": -5.16, "lowest_empty": -3.73}, "HSE06-D3(BJ)": {"highest_filled": -5.42, "lowest_empty": -3.56}}, "dipole_e_Å": -0.06}, {"state": "the leaving gas", "is": "a molecule of HCl", "lengths_Å": {"H67–Cl75": 1.28}, "stiff_vibrations_per_cm": [2971], "bonded_neighbours_Å": {"H67": "Cl75 1.28", "Cl75": "H67 1.28"}, "hirshfeld_charges_e": {"H67": 0.11, "Cl75": -0.11}, "homo_lumo_gap_eV": {"r²SCAN+rVV10": 7.79, "HSE06-D3(BJ)": 8.31}}]}, "structures": {"about": "Positions in Å of the reacting groups and the atoms that hold them, with the vacuum along +z. The slab is periodic in its plane, so two bonded atoms may be printed a cell apart. The minima and saddles are r²SCAN+rVV10's.", "the path's start": "Si37 5.76 5.55 13.76; Si39 7.69 2.21 13.76; Si40 9.61 5.55 13.76; Si49 7.68 4.44 14.49; H67 7.68 4.44 15.98; B73 7.64 4.42 18.49; Cl74 9.16 3.56 18.49; Cl75 7.64 6.16 18.51; Cl76 6.14 3.55 18.51", "the saddle": "Si37 5.75 5.55 13.79; Si39 7.69 2.18 13.82; Si40 9.63 5.55 13.80; Si49 7.69 4.44 14.53; H67 7.70 5.41 16.14; B73 7.69 4.12 16.70; Cl74 9.21 3.45 17.28; Cl75 7.70 6.31 17.45; Cl76 6.16 3.47 17.28", "the path's end": "Si37 5.76 5.55 13.77; Si39 7.70 2.21 13.78; Si40 9.61 5.53 13.77; Si49 7.67 4.44 14.55; H67 8.39 8.40 17.31; B73 7.73 4.44 16.56; Cl74 9.01 3.60 17.41; Cl75 7.72 8.89 18.30; Cl76 6.53 5.28 17.52"}, "run_times": ["search for the step's paths with the learned potential PET-MAD and D3(BJ) (76 atoms): 790 s on 16 vCPUs (AMD EPYC).", "first guesses at the step's saddles with the learned potential PET-MAD and D3(BJ) (76 atoms): 124 s on 16 vCPUs (AMD EPYC).", "searches for saddles and their ends with a learned potential, and not DFT, 3 runs (76 atoms): 4 to 64 s each on one shared H100.", "relaxations with a learned potential, and not DFT, 2 runs (74 to 76 atoms): 15 to 18 s each on one shared H100.", "checks of the proposed structures with the learned potential PET-MAD and D3(BJ), 2 runs (76 atoms): 23 to 73 s each on 8 vCPUs (AMD EPYC, Intel Xeon).", "search for the lowest product with the learned potential PET-MAD and D3(BJ) (76 atoms): 130 s on 16 vCPUs (Intel Xeon).", "single points of a molecule or a capped cluster in HSE06-D3(BJ), ωB97M-V, r²SCAN+rVV10, in a triple-zeta basis, in PySCF, 7 runs (2 to 18 atoms): 6 to 216 s each on 8 vCPUs (AMD EPYC, Intel Xeon).", "CCSD(T) of a molecule or a capped cluster in a triple-zeta basis, with MP2 in a quadruple-zeta one, in PySCF, 3 runs (2 to 14 atoms): 5 to 59 s each on 8 vCPUs (AMD EPYC, Intel Xeon).", "CCSD(T) of a molecule or a capped cluster in a triple-zeta basis, with MP2 in a quadruple-zeta one, in PySCF, 4 runs (16 to 18 atoms): 303 to 613 s each on 16 vCPUs (AMD EPYC)."]}